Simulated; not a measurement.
{"formula": "FePt6Zn", "space_group": "P4/mmm", "property": "magnetocrystalline anisotropy and orbital moments", "method": {"name": "r²SCAN with spin–orbit coupling, in the projected form, by second variation, summed by tetrahedra", "program": "dft", "known_error": "On 20 ferromagnetic metals in our tests, given their measured structures and orders, it had the measured easy direction for 16 and the anisotropy constant within a factor of two for 10, but another order can reverse its sign. r²SCAN has no unique form for spins that can tilt. On 60 random magnets with small cells, in the DFT code but with smearing, older PAW data and coarser k-meshes, the spin–orbit part in its multicollinear form, which we trust less, differed from the projected form's by a median of 21%, and had the other sign for 6. In the projected form, second variation came within 10% of self-consistent runs for 56 of the 58 of those that had both."}, "notes": ["The anisotropy field is 2K/M, the magnetic hardness is √(K/μ₀M²), and the bound on the energy product is for a coercivity as large as that field.", "With so heavy an element, second variation can be a third off a self-consistent result.", "The anisotropy is for 0 K, and includes the dipolar energy. We haven't tested the orbital moments against measurements.", "An element's sites are numbered as they come in the structure.", "The remaining notes are on the crystal's structure and ground state.", "r²SCAN can give a metal moments that are too large, or that the real one lacks, and can choose the wrong order."], "structure": {"cell": {"a": 3.895, "c": 7.759}, "sites": [["Fe", "1a", 0, 0, 0], ["Pt", "1c", 0.5, 0.5, 0], ["Pt", "1d", 0.5, 0.5, 0.5], ["Pt", "4i", 0, 0.5, 0.2468], ["Zn", "1b", 0, 0, 0.5]], "relaxed_in": "r²SCAN", "starting_structure": "a calculated one from the Open Quantum Materials Database"}, "values": {"anisotropy_constant_MJ_per_m3": 1.56, "anisotropy_energy_meV_per_magnetic_atom": 1.1, "easy_axis": "c", "direction_is_clear_of_the_k_point_error": true, "anisotropy_field_T": 8.3, "magnetic_hardness_parameter": 2.97, "bound_on_the_energy_product_kJ_per_m3": 44, "spin_magnetisation_T": 0.47, "orbital_moments_μB": {"spins along c": {"Fe": 0.054, "Pt1": 0.068, "Pt2": 0.021, "Pt3": 0.038}, "spins along a": {"Fe": 0.05, "Pt1": 0.04, "Pt2": 0.025, "Pt3": 0.044}}}, "ground_state": {"method": "r²SCAN", "program": "dft", "energy_above_hull_meV_per_atom": 0, "magnetic_order": "ferromagnetic"}, "notes_on_the_results": {"notes": ["Spin–orbit coupling is added to the collinear state by second variation. In r²SCAN the spin moments within atomic spheres are Fe 3.56, Pt1 0.29, Pt2 0.14, Pt3 0.25 μB.", "The easy axis is c. Spins at right angles to it, along a, cost 1.14 meV per magnetic atom more, so K = 1.56 MJ/m³, to within about 0.14 from the k-points and how they are summed.", "In meV per magnetic atom, the energy along a less that along c is made of +1.00 from spin–orbit coupling in second variation with smearing, +0.18 from removing the smearing and −0.04 from the dipolar fields between the atoms (without a sample's shape). Half the change in each element's spin–orbit energy is Fe +0.01, Pt +0.56, Zn +0.00. That splits what two elements cause together equally between them, and would add up to the first part if second order were exact. Here the shares add up to +0.56, which is far from it, so they are at best a rough guide to which element causes the anisotropy.", "Orbital moments are means over a site's atoms, projected on orthogonalised (Löwdin) atomic orbitals, in second variation, and positive where parallel to the atom's spin.", "The dipolar part is summed over the spin density of the run without spin–orbit coupling. It leaves out each atom's field on itself, taking an atom to be all the points that lie nearest to it. With touching spheres as the atoms, it would be −0.05 meV per magnetic atom, in place of −0.04.", "In its projected form, r²SCAN sees the spin density only along the direction that is being tested, so a tilt of the spins away from that direction has no exchange field.", "The finest k-mesh has 11,664 points. The directions' energies are summed on it by tetrahedra, which have no smearing but converge more slowly with the k-mesh. The density, the spin and orbital moments and the elements' shares have a Gaussian smearing of 0.1 eV. The PAW data and the cutoff, of 627 eV, are the defaults of the DFT code."]}, "run_times": {"this_property": ["r²SCAN single point (8 atoms, 432 k-points, spin-polarised): 30 s on 4 vCPUs (Intel Xeon).", "NumPy and SciPy, dipolar sum over the spin density: 4 s on 4 vCPUs (Intel Xeon).", "r²SCAN single point with force-theorem magnetic anisotropy, continued from the converged state, 2 runs (8 atoms, 432 k-points, spin-polarised): 4.0 min (3,456-point k-mesh for the non-self-consistent bands) and 9.4 min (11,664-point k-mesh for the non-self-consistent bands) on 4 vCPUs (Intel Xeon).", "Together these used 56 vCPU-minutes."]}}